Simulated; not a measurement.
{"formula": "Sc4NiZn", "space_group": "F-43m", "property": "a calculation that gave no result", "of": {"calculation": "magnetocrystalline anisotropy", "settings": {"functional": "r2SCAN", "self-consistent": false}}, "method": {"name": "magnetocrystalline anisotropy, for the crystal as relaxed in r²SCAN", "program": "dft"}, "caution": "The crystal's structure or ground state is in some doubt; see the notes after the results.", "structure": {"cell": {"a": 12.361}, "sites": [["Sc", "16e", 0.1048, 0.1048, 0.1048], ["Sc", "24f", 0.3137, 0, 0], ["Sc", "24g", 0.5604, 0.25, 0.25], ["Ni", "16e", 0.8949, 0.8949, 0.8949], ["Zn", "16e", 0.3289, 0.3289, 0.3289]], "relaxed_in": "r²SCAN", "starting_structure": "a calculated one from the Alexandria database"}, "ground_state": {"method": "r²SCAN", "program": "dft", "energy_above_hull_meV_per_atom": 7, "magnetic_order": "ferromagnetic", "kind_of_order_is_decided_in_this_method": false}, "notes_on_the_results": {"notes": ["No orbital moments are given, since the spins' response to spin–orbit coupling could not be solved. By its cubic symmetry the crystal has no anisotropy of second order.", "The remaining notes are on the crystal's structure and ground state.", "The magnetic order is undecided, since the lowest states are too close to rank with confidence. DFT often gives a metal weak moments that the real one lacks, so this one's may not be real."]}, "run_times": {"this_calculation": ["r²SCAN single point with force-theorem magnetic anisotropy, stopped by an error (24 atoms, 5×5×5 k-mesh, spin-polarised): 3.3 min on 16 vCPUs (Intel Xeon)."]}}